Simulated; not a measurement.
{"formula": "Rb2PaI5F", "space_group": "I4mm", "property": "refractive index and optical absorption", "method": {"name": "r²SCAN+rVV10 by independent particles, moved to HSE06's gap, without excitons, local fields, phonons or spin–orbit coupling", "program": "dft", "known_error": "We have no test on magnets, and in our tests on 54 other crystals with direct gaps over 1.2 eV, it missed the refractive index measured below the gap by 3% on average."}, "notes": ["Spin–orbit coupling, which is left out, splits a partly filled f shell, and may change the gap and this spectrum markedly.", "The onsets share the error of HSE06's gap. We have no test on such magnets, and in our tests on four magnetic dioxides of actinides HSE06 missed the measured gap by 0.3 eV on average.", "The remaining notes are on the crystal's structure and ground state.", "Few compounds of Pa have been made, so a missing competing phase is likelier than usual.", "A partly filled 5f shell has several states in r²SCAN, and a calculation can end in one that is up to 0.1 eV per atom above the lowest, with another gap and another ranking of the magnetic orders.", "r²SCAN puts the filled 5f levels of protactinium too high and the empty ones too low, so the real gap may be much wider than r²SCAN's, as it was by 1.5 to 2 eV in our tests of three dioxides.", "With spin–orbit coupling a gap in r²SCAN+rVV10 is usually too narrow, so it needn't be nearer the real one than the gap without.", "r²SCAN+rVV10 can choose the wrong magnetic order, or give one to a crystal that really has none."], "caution": "Some of these results are doubtful; see the notes after them.", "structure": {"cell": {"a": 8.548, "c": 10.623}, "sites": [["Rb", "4b", 0, 0.5, 0], ["Pa", "2a", 0, 0, 0.2402], ["I", "2a", 0, 0, 0.5208], ["I", "8c", 0.253, 0.253, 0.2535], ["F", "2a", 0, 0, 0.0463]], "relaxed_in": "r²SCAN+rVV10", "starting_structure": "a calculated one from the Alexandria database"}, "values": {"refractive_index_at_long_wavelengths": 1.79, "electronic_permittivity": 3.22, "refractive_index_at_589_nm": 1.83, "refractive_index_at_589_nm_by_polarisation": {"across c": 1.84, "along c": 1.81}, "birefringence_at_long_wavelengths": 0.028, "birefringence_at_589_nm": 0.028, "abbe_number": 29, "onset_of_direct_absorption_at_1_per_μm_eV": 4.7, "onset_above_band_gap_eV": 1.6, "onset_of_direct_absorption_at_10_per_μm_eV": 5.16, "direct_absorption_at_589_nm_per_μm": 0, "efficiency_of_an_ideal_solar_cell_0.5_μm_thick_by_direct_absorption_percent": 0.3}, "ground_state": {"method": "r²SCAN+rVV10", "program": "dft", "energy_above_hull_meV_per_atom": 68, "magnetic_order": "antiferromagnetic", "kind_of_order_is_decided_in_this_method": false}, "notes_on_the_results": {"notes": ["Every transition is moved up by 1.98 eV, which makes the least direct gap 3.10 eV, as in HSE06. That is also its band gap.", "The transition across r²SCAN+rVV10's least direct gap is forbidden or nearly so: its Kane energy 2|p|²/m is under 0.01 eV. No transition at that point up to 3.0 eV higher has a mean Kane energy of 1 eV.", "Direct absorption that is under 1 per μm, but can still matter in a thick piece, begins at the least direct gap of 3.10 eV.", "Some polarisation reaches 1 per μm at 3.81 eV, but from 4.42 to 4.64 eV none does, and only at 4.78 eV do they all. By axis, it is first reached at 4.78 eV across c and 3.81 eV along c. In between, the strongest absorption falls back to 0.01 per μm, at 4.49 eV.", "Up to 10 eV, the mean ε₂, smoothed by 0.1 eV, has peaks of 2.9 at 6.6 eV and 6.2 at 9.1 eV.", "Sunlight (AM1.5G) offers 1.3 mA/cm² above the band gap of 3.10 eV, of which a film 500 nm thick on a mirror, with no reflection at its front, absorbs 0.1. With only the radiative loss of a perfect absorber with that gap, a film's efficiency would be 0.3%. That is as uncertain as the absorption near the edge.", "The shift exceeds the gap that it corrects, so the strength of the absorption near the edge is uncertain. Where that absorption is strong, the index is uncertain too, even at long wavelengths. In a magnet one shift for all transitions is crude, and those within an ion's own shell, which colour many such crystals, are missing. With Pa, spin–orbit coupling could lower the edge by anything from almost nothing to about 1.2 eV, and no value from this spectrum is corrected for that. If p, d or f levels of Pa and I form a band edge, spin–orbit coupling mixes them, which can brighten a weak or forbidden transition, though not one that parity forbids, and can shrink the spread between polarisations. r²SCAN+rVV10 misplaces the f levels of Pa, so the transitions from or to them are unreliable.", "A weaker band lies below the main absorption, and the onset at 1 per μm may be either's.", "The remaining notes are on the crystal's structure and ground state.", "The ground state's moments on protactinium are the spins alone, without the orbital moments that spin–orbit coupling brings. The real moments on protactinium, and their order, may be quite different, or they may vanish.", "The magnetic order is undecided, since the lowest states are too close to rank with confidence. The spins lie 8.0 Å or more apart and hardly couple, so they would be paramagnetic at all but the lowest temperatures."]}, "run_times": {"this_property": ["HSE06 single point with band energies (18 atoms, 8 k-points, bands at 3 k-points, spin-polarised): 9.0 min on 16 vCPUs (Intel Xeon).", "HSE06 single point with band energies (18 atoms, 8 k-points, bands at 3 k-points, spin-polarised): 7.1 min on 32 vCPUs (Intel Xeon).", "PBEsol+U single point, 2 runs (18 atoms, 4 k-points, spin-polarised): 19 to 21 s each on 4 vCPUs (Intel Xeon).", "PBEsol+U search for the lowest filling of the orbitals (18 atoms, 4 k-points, spin-polarised, light settings): 17 s on 4 vCPUs (Intel Xeon).", "r²SCAN+rVV10 single point with independent-particle optics, 2 runs (18 atoms, 54 k-points, spin-polarised): 86 s (1 k-point for the optics, 57 empty bands) and 35 min (152 empty bands, k·p interpolation between the k-points) on 16 vCPUs (Intel Xeon).", "Together these used 16 vCPU-hours."]}}